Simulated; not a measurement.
{"formula": "RbTlThCl6", "space_group": "P-31c", "property": "orbital make-up of the electronic states", "method": {"name": "r²SCAN+rVV10, with Löwdin's projections of the states", "program": "our DFT code", "known_error": "In our tests on 61 crystals, our DFT code and VASP agreed within 0.05 eV on a centre and 1 point on a share nine times in ten, but another choice of orbitals often changes a share by 10 to 60% of itself, and typically moves a centre by 0.1 eV, or by 0.3 for an early metal's d and 0.7 for a metal's p."}, "notes": ["Our DFT code projects the states on free atoms' orbitals, made orthogonal by Löwdin's method, and our own script averages over energy, so counts and shares are approximate.", "A shell's centre is the mean energy of the middle 80% of its filled states, over all its element's atoms, and its marks are the means around their 10% and 90% points. Its count includes its share of the bonds, so a formally empty shell has one too.", "Energies are from the valence-band top, and states are counted down to −12 eV, or −17 for Rb 4p, Tl 6s, Tl 6p, Th 6d and Cl 3p. A shell may have gaps between its marks, so its centre is a mean and needn't be a level. Weight in a distant band can pull a mark far out, and the centre too.", "The shares of the highest filled and the lowest empty state are means over any states that are degenerate with them. Those within 0.3 eV can differ, since a flatter band nearby can outweigh that state.", "In reality the 5f states of Th are much changed by spin–orbit coupling and by correlation, which are left out, so their figures are only a rough guide.", "The rest of the states lies in shells that aren't named, such as most elements' outer s, or in no orbital, as between the atoms. Most metals' empty p shells aren't projected on, so their neighbours' counts and shares take in part of that weight.", "The d shell of Th is wide enough to take in part of the neighbours' states, so its weight in the filled states can be too high.", "The f shell of Th is empty in the free atom, so its count is mixed in from other states, and its weight in the filled states depends much on the projection.", "r²SCAN puts the empty f levels of Th too low, so their share of the lowest empty states can be too high.", "These states are calculated without spin–orbit coupling, which would split Rb 4p, Th 5f, Th 6d and Tl 6p.", "The remaining notes are on the crystal's structure and ground state.", "Without spin–orbit coupling, the gap in r²SCAN+rVV10 of a halide of Tl or Pb is typically about 10% too narrow.", "With spin–orbit coupling a gap in r²SCAN+rVV10 is usually too narrow, so it needn't be nearer the real one than the gap without."], "values": {"filled_shells": {"Rb 4p": {"electrons_per_atom": 6.0, "centre_eV": -8.85, "lower_mark_eV": -8.9, "upper_mark_eV": -8.8}, "Tl 6s": {"electrons_per_atom": 2.0, "centre_eV": -2.72, "lower_mark_eV": -4.0, "upper_mark_eV": -0.3}, "Tl 6p": {"electrons_per_atom": 0.7, "centre_eV": null, "lower_mark_eV": null, "upper_mark_eV": -1.4}, "Th 6d": {"electrons_per_atom": 2.0, "centre_eV": null, "lower_mark_eV": null, "upper_mark_eV": -1.7}, "Th 5f": {"electrons_per_atom": 0.6, "centre_eV": -1.31, "lower_mark_eV": -1.8, "upper_mark_eV": -0.6}, "Cl 3p": {"electrons_per_atom": 5.5, "centre_eV": -1.57, "lower_mark_eV": -2.7, "upper_mark_eV": -0.8}}, "shares_within_0.3_eV_of_the_valence_band_top_percent": {"Cl 3p": 65, "Tl 6s": 29, "Th 5f": 2, "Th 6d": 1, "the rest": 2}, "shares_within_0.3_eV_of_the_conduction_band_bottom_percent": {"Th 5f": 79, "Tl 6p": 14, "Th 6d": 3, "Cl 3p": 1, "the rest": 3}, "shares_of_the_highest_filled_state_percent": {"Cl 3p": 66, "Tl 6s": 30, "Th 5f": 2, "the rest": 2}, "shares_of_the_lowest_empty_state_percent": {"Tl 6p": 52, "Th 5f": 26, "Th 6d": 12, "the rest": 10}}, "structure": {"cell": {"a": 7.982, "c": 11.485}, "sites": [["Rb", "2c", "1/3", "2/3", 0.25], ["Tl", "2b", 0, 0, 0], ["Th", "2d", "2/3", "1/3", 0.25], ["Cl", "12i", 0.055, 0.3846, 0.6198]], "relaxed_in": "r²SCAN+rVV10", "starting_structure": "a calculated one from the Alexandria database"}, "ground_state": {"method": "r²SCAN+rVV10", "program": "our DFT code", "energy_above_hull_meV_per_atom": 88, "magnetic_order": "none"}, "notes_on_the_results": {"notes": ["Part of Tl 6p lies far down, among the s bands, which pull its lower mark down to −14.0 eV, and can pull its centre too, which comes out at −4.52 eV, so neither is given as a value.", "Part of Th 6d lies far down, among the s bands, which pull its lower mark down to −13.9 eV, and can pull its centre too, which comes out at −4.08 eV, so neither is given as a value.", "The highest energy at which Rb 4p holds most of the states is −8.83 eV, and the next band begins 4.75 eV above that."]}, "run_times": {"this_property": ["Our DFT code, r²SCAN+rVV10 single point with density of states (18 atoms, 48 k-points, 320-point k-mesh for the density of states): 56 s on 16 vCPUs (Intel Xeon)."]}}